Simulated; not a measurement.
{"formula": "CsPbI3", "space_group": "Pnma", "property": "relaxed structure and ground state", "method": {"name": "AM05", "program": "VASP 6.6.1", "in_general": "The crystal is relaxed with density functional theory in VASP, a plane-wave PAW code, using AM05, a GGA functional, with spin. DFT starts from a learned potential's guess (PET-MAD or PET-OMat) where that lies near the starting structure, and from the starting structure too where the guess goes far. A few collinear magnetic orders are tried wherever a moment survives, and the relaxation keeps the starting symmetry unless such an order lowers it. All this is at 0 K, for perfectly ordered crystals, without zero-point energy, spin–orbit coupling, a Hubbard U or long-range dispersion forces. VASP gives the energies, forces and stresses, and our own optimiser moves the atoms and the cell, with the stress corrected for the finite cutoff.", "caveats": ["Spin–orbit coupling, which is left out, may narrow this gap. In our tests on 186 insulators with lead, pooled over methods from PBE and r²SCAN to hybrids and G₀W₀, it took 0.3 eV off the gap in the median, and up to 1.4.", "Two forms have this group. This is the black perovskite, and the yellow form is calculated apart."]}, "values": {"volume_Å3_per_atom": 48.7, "density_g_per_cm3": 4.92, "formation_energy_eV_per_atom": -0.997, "band_gap_eV": 1.69, "least_direct_gap_eV": 1.69, "magnetic_order": "none"}, "structure": {"cell": {"a": 9.005, "b": 12.515, "c": 8.643}, "sites": [["Cs", "4c", 0.0687, 0.25, 0.478], ["Pb", "4a", 0, 0, 0], ["I", "4c", 0.49, 0.25, 0.5755], ["I", "8d", 0.2035, 0.5383, 0.7001]], "relaxed_in": "AM05", "starting_structure": "a measured one from the Crystallography Open Database", "before_relaxation": {"space_group": "Pnma", "cell": {"a": 8.864, "b": 12.484, "c": 8.578}, "sites": [["Cs", "4c", 0.0616, 0.25, 0.4799], ["Pb", "4a", 0, 0, 0], ["I", "4c", 0.497, 0.25, 0.5646], ["I", "8d", 0.1987, 0.5327, 0.6955]]}}, "measured": ["Measured at 295 K: a = 8.864 Å, b = 12.484 Å and c = 8.578 Å (Straus et al., Journal of the American Chemical Society, 2019; COD 4127359). The relaxed volume is 2.6% larger. In the measured cell, the relaxed fractional coordinates put every atom within 0.12 Å of its measured place."], "notes_on_the_results": {"notes": ["Relaxed CsPbI₃: space group Pnma, 20 atoms in the primitive cell, 48.70 Å³ per atom, 4.92 g/cm³", "Neighbours: Cs has 8 I at 3.89 to 4.26 Å [1 more I at 4.84 Å]. Pb has 6 I (2 at 3.20, 2 at 3.21 and 2 at 3.22 Å) [PbI₆ octahedron]. I1 has 2 Pb at 3.20 Å (156° apart) and 2 Cs at 3.89 and 3.92 Å. I2 has 2 Pb at 3.21 and 3.22 Å (152° apart) and 3 Cs (1 at 3.92, 1 at 4.12 and 1 at 4.26 Å).", "DFT ends in this structure both from the starting structure and from a learned potential's guess.", "Formation energy: −0.997 eV per atom, from bcc Cs (space group Im-3m), fcc Pb (space group Fm-3m) and solid I₂ (space group Cmce).", "Magnetism: no moments survive from a start with parallel spins.", "Band gap (AM05): 1.69 eV, direct, at Γ. Spin–orbit coupling, which is left out, may narrow this gap. In our tests on 186 insulators with lead, pooled over methods from PBE and r²SCAN to hybrids and G₀W₀, it took 0.3 eV off the gap in the median, and up to 1.4."]}, "run_times": {"this_calculation": ["VASP, AM05 single point, 2 runs (20 atoms, 8 k-points, spin-polarised, light settings): 2.8 to 3.1 min each on 32 vCPUs (AMD EPYC).", "The learned potential PET-OMat, finite-difference Hessian to precondition DFT's relaxation, 3 runs (20 atoms): 8 s each on 4 vCPUs (Intel Xeon), summing to 24 s.", "VASP, AM05 relaxation, 3 runs (20 atoms): from 4.8 min (4 k-points, 4 steps) to 7.5 min (8 k-points, 5 steps) on 32 vCPUs (AMD EPYC), summing to 20 min.", "VASP, AM05 single point with band energies (20 atoms, 18 k-points, bands at 51 k-points): 6.9 min on 32 vCPUs (AMD EPYC).", "Together these used 17 vCPU-hours."]}}